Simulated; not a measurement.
{"formula": "KMn2Cr3Te8", "space_group": "C2/m", "property": "relaxed structure and formation energy", "method": {"name": "r²SCAN+rVV10", "program": "dft"}, "notes": ["A learned potential took the relaxation's first steps, and DFT finished it. No distortion of lower symmetry was looked for, except any that an order of spins or orbitals brings, so the crystal may be unstable against one.", "The values with spin–orbit coupling rest on a further run, with no atom moved and the spins started along c. All the others leave it out.", "The hull is built from a list of measured and predicted phases of these elements, in the same method. Most of those were relaxed by a learned potential and then loosely by DFT, which in a few left the potential's cell as it was.", "In our tests the cohesive energies of 22 transition metals missed by 0.4 eV per atom on average, and a compound carries its elements' errors in proportion.", "The states at the Fermi level are averaged over about 0.1 eV.", "A label such as Cr1 counts that element's sites, in the structure's order.", "Our list of phases has no other structure of this formula, so none was compared.", "r²SCAN+rVV10 can give a metal moments that are too large, or that the real one lacks, and can choose the wrong order."], "structure": {"cell": {"a": 20.334, "b": 3.982, "c": 9.686, "beta": 105.02}, "sites": [["K", "2a", 0, 0, 0], ["Mn", "4i", 0.2054, 0, 0.8415], ["Cr", "2d", 0, 0.5, 0.5], ["Cr", "4i", 0.1593, 0, 0.4888], ["Te", "4i", 0.0716, 0, 0.6616], ["Te", "4i", 0.2595, 0, 0.3441], ["Te", "4i", 0.3378, 0, 0.0052], ["Te", "4i", 0.4129, 0, 0.6733]], "relaxed_in": "r²SCAN+rVV10", "before_relaxation": {"source": "a calculated one, made by putting other elements into a structure from the Materials Project or the Crystallography Open Database and relaxing it with the learned potential PET-OMat", "space_group": "C2/m", "cell": {"a": 20.516, "b": 4.032, "c": 9.613, "beta": 104.65}, "sites": [["K", "2a", 0, 0, 0], ["Mn", "4i", 0.2045, 0, 0.8359], ["Cr", "2d", 0, 0.5, 0.5], ["Cr", "4i", 0.1594, 0, 0.4886], ["Te", "4i", 0.0717, 0, 0.6599], ["Te", "4i", 0.2605, 0, 0.3449], ["Te", "4i", 0.3332, 0, 0.0055], ["Te", "4i", 0.4117, 0, 0.6705]]}}, "values": {"formation_energy_eV_per_atom": -0.565, "energy_above_hull_meV_per_atom": 13, "cohesive_energy_eV_per_atom": 3.36, "band_gap_eV": 0.0, "states_at_fermi_level_per_eV_per_atom": 0.38, "unenhanced_sommerfeld_coefficient_mJ_per_K2_per_mol_of_atoms": 0.89, "density_g_per_cm3": 5.81, "volume_Å3_per_atom": 27.06, "magnetic_order": "ferromagnetic", "kind_of_order_is_decided_in_this_method": true, "net_moment_μB_per_formula_unit": 17.09, "formation_energy_with_spin_orbit_eV_per_atom": -0.563, "band_gap_with_spin_orbit_eV": 0.0, "states_at_fermi_level_with_spin_orbit_per_eV_per_atom": 0.36, "dimensions_of_bonding": 3, "is_polar": false, "nearest_neighbours_Å": {"Cr–Te": 2.71, "Mn–Te": 2.75, "K–Te": 3.77}, "neighbours": {"K": "10 Te (4 at 3.77, 4 at 3.86 and 2 at 3.92 Å)", "Mn": "6 Te at 2.75 to 2.89 Å [MnTe₆ octahedron, angles 87 to 95°]", "Cr1": "6 Te (4 at 2.71 and 2 at 2.74 Å) [CrTe₆ octahedron, angles 86 to 94°]", "Cr2": "6 Te at 2.72 to 2.82 Å [CrTe₆ octahedron, angles 84 to 94°]", "Te1": "3 Cr (2 at 2.71 and 1 at 2.74 Å), 1 Mn at 2.82 Å and 1 K at 3.92 Å", "Te2": "3 Cr (1 at 2.76 and 2 at 2.82 Å) and 2 Mn at 2.89 Å", "Te3": "3 Mn (1 at 2.75 and 2 at 2.76 Å) and 2 K at 3.86 Å", "Te4": "3 Cr (2 at 2.72 and 1 at 2.74 Å) and 2 K at 3.77 Å"}, "shortest_distances_of_other_pairs_Å": {"Mn–Cr": 3.3, "Mn–Mn": 3.71, "Cr–Cr": 3.83, "K–K": 3.98}, "lowest_mixture_of_other_formulas": [{"formula": "Cr5Te8", "space_group": "C2/m", "share_of_atoms": 0.464, "formation_energy_eV_per_atom": -0.442, "structure_is_from": "the Materials Project"}, {"formula": "K2Mn3Te4", "space_group": "Ibam", "share_of_atoms": 0.321, "formation_energy_eV_per_atom": -0.887, "structure_is_by_analogy": true}, {"formula": "MnCrTe4", "space_group": "P2/m", "share_of_atoms": 0.214, "formation_energy_eV_per_atom": -0.407, "structure_is_from": "Alexandria"}], "energy_above_that_mixture_meV_per_atom": 13}, "notes_on_the_results": {"notes": ["Through its 6 Te, Mn shares a face with 1 Cr, edges with 4 Mn, and corners with 6 Cr. Through its 6 Te, Cr1 shares edges with 6 Cr, and corners with 4 Mn. Through its 6 Te, Cr2 shares a face with 1 Mn, edges with 6 Cr, and corners with 4 Mn. That count leaves out K.", "The formation energy is relative to bcc K, antiferromagnetic δ-Mn (lower in r²SCAN+rVV10 than its usual form), antiferromagnetic bcc Cr and trigonal Te."], "on_the_method": {"known_error": "On compounds with a large volume per atom in our tests, it missed measured formation enthalpies by 0.06 eV per atom and volumes by 1.7% on average. Its competing phases and elements may have used any of our builds. Put on one zero, their energies agreed within 0.13 meV per atom in nine of ten, but about one magnetic run in fifty ended in another state."}}, "run_times": {"relaxation_and_ground_state": ["The learned potential PET-OMat, first guess at the structure, which DFT may not use (14 atoms): 9 s on 4 vCPUs (AMD EPYC).", "r²SCAN+rVV10 single point (14 atoms, 24 k-points, spin-polarised): 25 s on 4 vCPUs (Intel Xeon).", "r²SCAN+rVV10 single point, 33 runs (spin-polarised): from 9 s (14 atoms, 96 k-points, light settings) to 84 s (14 atoms, 300 k-points) on 16 vCPUs, summing to 19 min.", "r²SCAN+rVV10 relaxation, 2 runs (spin-polarised): 54 s (14 atoms, 120 k-points, 6 steps) and 3.3 min (28 atoms, 60 k-points, 5 steps) on 16 vCPUs (Intel Xeon).", "r²SCAN+rVV10 single point with band energies, 3 runs (14 atoms, 300 k-points, spin-polarised): from 98 s (bands at 204 k-points) to 1.8 min (bands at 39 k-points) on 16 vCPUs (Intel Xeon), summing to 5.2 min.", "r²SCAN+rVV10 single point with density of states (14 atoms, 60 k-points, 480-point k-mesh for the density of states, spin-polarised): 55 s on 16 vCPUs (Intel Xeon).", "r²SCAN+rVV10+SOC single point with density of states (14 atoms, 60 k-points, 480-point k-mesh for the density of states): 2.4 min on 16 vCPUs (Intel Xeon).", "Together these used 8.4 vCPU-hours."]}}